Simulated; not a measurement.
{"formula": "YCo2In5", "space_group": "Immm", "property": "relaxed structure and formation energy", "method": {"name": "r²SCAN", "program": "dft", "known_error": "On magnetic metals in our tests, it missed measured formation enthalpies by 0.08 eV per atom and volumes by 2% on average. Its competing phases and elements may have used any of our builds. Put on one zero, their energies agreed within 0.13 meV per atom in nine of ten, but about one magnetic run in fifty ended in another state."}, "notes": ["A learned potential took the relaxation's first steps, and DFT finished it. No distortion of lower symmetry was looked for, except any that an order of spins or orbitals brings, so the crystal may be unstable against one.", "The hull is built from a list of measured and predicted phases of these elements, in the same method. Most of those were relaxed by a learned potential and then loosely by DFT, which in a few left the potential's cell as it was.", "In our tests the cohesive energies of 22 transition metals missed by 0.4 eV per atom on average, and a compound carries its elements' errors in proportion.", "The states at the Fermi level are averaged over about 0.1 eV.", "A label such as In1 counts that element's sites, in the structure's order.", "The formation energy is relative to hcp Y (ferromagnetic in r²SCAN, unlike the real metal; the moments lower that metal by about 40 meV per Y atom), ferromagnetic fcc Co (lower in r²SCAN than its usual form) and tetragonal In.", "Our list of phases has no other structure of this formula, so none was compared.", "r²SCAN puts the magnetic metals Cr, Fe and Co too low in energy beside many of their compounds, so one that has been made can seem unstable, most of all where that element is among its competing phases. In our tests, the formation energies of CoSb, Co₂P, Zr₂Co, HfCo₂, FeGe, FeSi and Cr₃Si lay about 0.1 to 0.2 eV per atom above measured ones, but those of Pt's alloys with Cr or Fe (CrPt₃, FePt, FePt₃ and Fe₃Pt) lay about as far below."], "caution": "Some of these results are doubtful; see the notes after them.", "structure": {"cell": {"a": 4.093, "b": 7.887, "c": 10.413}, "sites": [["Y", "2a", 0, 0, 0], ["Co", "4j", 0.5, 0, 0.2483], ["In", "2d", 0.5, 0, 0.5], ["In", "8l", 0, 0.1992, 0.3472]], "relaxed_in": "r²SCAN", "before_relaxation": {"source": "a guess, made by putting other elements into a known structure and scaling its cell", "space_group": "Immm", "cell": {"a": 4.255, "b": 7.288, "c": 10.37}, "sites": [["Y", "2a", 0, 0, 0], ["Co", "4j", 0.5, 0, 0.2698], ["In", "2d", 0.5, 0, 0.5], ["In", "8l", 0, 0.1915, 0.3364]]}}, "values": {"formation_energy_eV_per_atom": -0.072, "energy_above_hull_meV_per_atom": 197, "cohesive_energy_eV_per_atom": 3.27, "band_gap_eV": 0.0, "states_at_fermi_level_per_eV_per_atom": 0.47, "unenhanced_sommerfeld_coefficient_mJ_per_K2_per_mol_of_atoms": 1.12, "density_g_per_cm3": 7.71, "volume_Å3_per_atom": 21.01, "magnetic_order": "antiferromagnetic", "kind_of_order_is_decided_in_this_method": true, "net_moment_μB_per_formula_unit": 0.0, "dimensions_of_bonding": 3, "is_polar": false, "nearest_neighbours_Å": {"Co–In": 2.57, "Y–Co": 3.3}, "neighbours": {"Y": "4 Co at 3.30 Å and 14 In (8 at 3.51 and 6 at 3.94 Å)", "Co": "7 In (2 at 2.57, 1 at 2.62 and 4 at 2.78 Å) and 2 Y at 3.30 Å", "In1": "2 Co at 2.62 Å (180° apart), 8 In at 3.03 Å and 2 Y at 3.94 Å", "In2": "3 Co (1 at 2.57 and 2 at 2.78 Å), 6 In at 2.99 to 3.18 Å and 2 Y at 3.51 Å"}, "lowest_mixture_of_other_formulas": [{"formula": "Y2CoIn8", "space_group": "P4/mmm", "share_of_atoms": 0.688, "formation_energy_eV_per_atom": -0.388, "structure_is_from": "the Materials Project"}, {"formula": "CoIn3", "space_group": "P4_2/mnm", "share_of_atoms": 0.167, "formation_energy_eV_per_atom": -0.011, "structure_is_from": "the Materials Project"}, {"formula": "Co", "share_of_atoms": 0.146}], "energy_above_that_mixture_meV_per_atom": 197}, "notes_on_the_results": {"notes": ["Only some starts reach its moments, and DFT often gives such a metal moments that the real one lacks, so this one's may not be real."]}, "run_times": {"relaxation_and_ground_state": ["The learned potential PET-OMat, first guess at the structure, which DFT may not use (8 atoms): 6 s on 4 vCPUs (AMD EPYC).", "r²SCAN single point, 14 runs (8 atoms): from 9 s (288 k-points, light settings) to 45 s (288 k-points, spin-polarised, light settings) on 4 vCPUs (AMD EPYC), summing to 5.2 min.", "r²SCAN single point, 18 runs (spin-polarised): from 17 s (16 atoms, 144 k-points, light settings) to 57 s (16 atoms, 288 k-points) on 16 vCPUs (AMD EPYC), summing to 7.1 min.", "r²SCAN relaxation, 8 runs (spin-polarised): from 21 s (8 atoms, 288 k-points, 5 steps) to 72 s (16 atoms, 128 k-points, 6 steps) on 16 vCPUs (AMD EPYC), summing to 4.9 min.", "r²SCAN single point with band energies (16 atoms, 270 k-points, bands at 156 k-points, spin-polarised): 60 s on 16 vCPUs (AMD EPYC).", "Together these used 3.8 vCPU-hours."]}}